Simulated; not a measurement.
{"material": "Ru(0001) on ThO₂(111) (fluorite structure)", "family": "metal films on oxides and halides", "design": {"metal": "Ru(0001)", "substrate": "ThO2(111)"}, "interface": "Ru(0001) on ThO₂(111) (fluorite structure)", "metal_structure": "hcp", "model": "A clean film on a clean face, at 0 K. It is strained to a common cell with at least six of its atoms to a layer, and never to a smaller one or a multiple of that, even where the two lattices match, so it usually meets the face at many different sites. The work of adhesion is the work to part them, or twice the metal's surface energy if that is less. The contact angle follows from it by the Young–Dupré equation.", "method": "r²SCAN+rVV10 with PAW at 450 eV, in the DFT code. The learned potential PET-MAD searched for the face's reconstruction and the film's placing, and DFT relaxed the lowest that it found, with the ceramic's lower half held and the film's outer layers rigid. There is no dipole correction. Each material's crystal and surface energy, and an insulator's band edges, were calculated once beforehand, and aren't among this design's timed runs.", "check_against_measurements": {"summary": "The work of adhesion was compared with published wetting, mostly read at second hand (Harding 1970, Ogino 1973, Li 1992, Gladkikh 2015, and others). Nearly all is of liquid drops, whose works were divided by 0.78, the median ratio of the liquids' measured tensions to the calculated surface energies. On 46 pairs, changes were 0.73 J/m² off, against 0.84 for predicting none, but changes of substrate alone were no better than predicting none, and Fe, Co and Ni on silica came out about 1 J/m² too low. So the least change is supported only for a change of metal. A single contact angle, fitted to all pairs, does better, at 0.60. Pairs that reacted in the laboratory were left out, though some are allowed here, such as Ti on MgO. The angle was not scored, and the height and the barrier are unchecked. Three pairs that were found later, on Y₂O₃ and BaTiO₃, were missed by 0.4 to 0.6 J/m², and leave those figures nearly as they are. Only 16 of the listed crystals were compared, so the rest are unchecked, as are films of Sb, Bi and compounds.", "properties": {"work of adhesion": {"bar": "missed, with an error in a change of 0.73 J/m² where at most 0.45 was allowed, and 73% of signs right where 80% were needed", "least_change_taken_as_resolved": "0.8 J/m²"}}, "failed": {"a work of adhesion's change between two substrates": "an error in a change of 0.68 J/m², against a bar of 0.45 and 0.60 for predicting no change"}}, "work_of_adhesion_J_per_m2": 1.3, "work_to_part_J_per_m2": 1.3, "work_to_part_before_sides_relax_J_per_m2": 1.56, "work_to_part_by_PET_MAD_J_per_m2": 0.87, "given_back_as_sides_relax_J_per_m2": {"film": 0.13, "ceramic": 0.13}, "contact_angle_degrees": 127, "metal_surface_energy_J_per_m2": 3.24, "ceramic_surface_energy_mean_of_both_faces_J_per_m2": 1.17, "first_layer_above_highest_ceramic_atom_angstrom": 1.85, "first_layer_to_nearest_ceramic_atom": {"Ru–O": {"least_angstrom": 2.22, "mean_angstrom": 2.56, "film_atoms": 9, "film_atoms_near_the_least": 6, "near_means_within_angstrom": 0.35}, "Ru–Th": {"least_angstrom": 3.08, "mean_angstrom": 3.31, "film_atoms": 9, "film_atoms_near_the_least": 6, "near_means_within_angstrom": 0.35}}, "in_the_top_angstrom_of_a_cell_of_the_bare_face": "1 O and 1 Th", "area_angstrom2": 54.1, "film_principal_strains": [-0.023, -0.023], "angle_as_laid_between_film_shortest_in_plane_bond_and_face_shortest_repeat_degrees": 0.0, "k_mesh": [4, 4, 1], "electron_barrier_with_HSE06_edges_eV": 2.38, "ceramic_HSE06_gap_on_its_mesh_eV": 6.26, "barrier_range_over_the_middle_atoms_eV": 0.24, "barrier_definition": "The bulk's HSE06 conduction edge, lined up on the electrostatic potential at the slab's middle atoms, less the slab's r²SCAN+rVV10 Fermi level. The range is the span of those atoms' line-ups. That span is between single sites of a thin, relaxed slab, and isn't the mean's error. In 173 test designs the innermost atoms alone moved the mean by at most about 0.25 eV.", "bulk_HSE06_and_r2SCAN_edges_seconds_on_16_CPUs": 8, "structure_relaxed_by_PET_MAD": {"cell_angstrom": [[3.951, 6.842, 0.0], [-7.901, 0.0, 0.0], [0.0, 0.0, 27.644]], "elements": ["O", "O", "O", "O", "Th", "Th", "Th", "Th", "O", "O", "O", "O", "O", "O", "O", "O", "Th", "Th", "Th", "Th", "O", "O", "O", "O", "O", "O", "O", "O", "Th", "Th", "Th", "Th", "O", "O", "O", "O", "Ru", "Ru", "Ru", "Ru", "Ru", "Ru", "Ru", "Ru", "Ru", "Ru", "Ru", "Ru", "Ru", "Ru", "Ru", "Ru", "Ru", "Ru", "Ru", "Ru", "Ru", "Ru", "Ru", "Ru", "Ru", "Ru", "Ru", "Ru", "Ru", "Ru", "Ru", "Ru", "Ru", "Ru", "Ru", "Ru"], "positions_angstrom": [[-0.001, 2.282, 5.5], [1.974, 5.703, 5.5], [-3.952, 2.282, 5.5], [-1.977, 5.703, 5.5], [-1.977, 1.142, 6.263], [-0.002, 4.563, 6.263], [-5.928, 1.142, 6.263], [-3.953, 4.563, 6.263], [-0.001, 6.842, 7.082], [-1.977, 3.421, 7.082], [3.949, 6.842, 7.082], [1.974, 3.421, 7.082], [-1.975, 1.14, 8.637], [-0.0, 4.561, 8.637], [-5.926, 1.14, 8.637], [-3.951, 4.561, 8.637], [-3.95, 0.0, 9.46], [-1.975, 3.421, 9.46], [0.0, 0.0, 9.46], [1.975, 3.421, 9.46], [-0.003, 2.309, 10.295], [1.949, 5.69, 10.292], [-3.954, 2.281, 10.239], [-1.954, 5.689, 10.294], [-3.952, 0.118, 11.881], [-2.084, 3.363, 11.882], [-7.905, -0.001, 11.79], [-5.825, 3.365, 11.88], [-0.005, 2.282, 12.699], [1.97, 5.704, 12.7], [-3.957, 2.282, 12.735], [-1.98, 5.703, 12.701], [-1.854, 1.068, 13.502], [-0.006, 4.559, 13.135], [-6.054, 1.071, 13.497], [-3.957, 4.706, 13.505], [-7.905, 7.599, 15.797], [-2.578, 7.645, 15.574], [-9.188, 5.31, 15.779], [-5.333, 7.644, 15.576], [-3.956, 5.258, 15.578], [-6.579, 9.896, 15.797], [-6.623, 5.308, 15.78], [-1.329, 9.895, 15.798], [-3.954, 9.93, 15.777], [-1.341, 8.358, 17.827], [-3.955, 8.348, 17.742], [-2.657, 6.101, 17.742], [-6.568, 8.359, 17.828], [-5.253, 6.1, 17.744], [-0.004, 10.675, 17.829], [-7.906, 6.091, 17.904], [-2.637, 10.65, 17.904], [-5.273, 10.651, 17.903], [-7.905, 7.611, 20.016], [-2.637, 7.611, 20.016], [-9.222, 5.33, 20.016], [-5.271, 7.611, 20.016], [-3.954, 5.33, 20.016], [-6.588, 9.892, 20.016], [-6.588, 5.33, 20.016], [-1.321, 9.892, 20.016], [-3.954, 9.892, 20.016], [-1.321, 8.371, 22.144], [-3.954, 8.371, 22.144], [-2.637, 6.09, 22.144], [-6.588, 8.371, 22.144], [-5.271, 6.09, 22.144], [-0.004, 10.652, 22.144], [-7.905, 6.09, 22.144], [-2.637, 10.652, 22.144], [-5.271, 10.652, 22.144]]}, "structure_relaxed_by_DFT": {"cell_angstrom": [[3.951, 6.842, 0.0], [-7.901, 0.0, 0.0], [0.0, 0.0, 27.644]], "elements": ["O", "O", "O", "O", "Th", "Th", "Th", "Th", "O", "O", "O", "O", "O", "O", "O", "O", "Th", "Th", "Th", "Th", "O", "O", "O", "O", "O", "O", "O", "O", "Th", "Th", "Th", "Th", "O", "O", "O", "O", "Ru", "Ru", "Ru", "Ru", "Ru", "Ru", "Ru", "Ru", "Ru", "Ru", "Ru", "Ru", "Ru", "Ru", "Ru", "Ru", "Ru", "Ru", "Ru", "Ru", "Ru", "Ru", "Ru", "Ru", "Ru", "Ru", "Ru", "Ru", "Ru", "Ru", "Ru", "Ru", "Ru", "Ru", "Ru", "Ru"], "positions_angstrom": [[-0.001, 2.282, 5.5], [1.974, 5.703, 5.5], [-3.952, 2.282, 5.5], [-1.977, 5.703, 5.5], [-1.977, 1.142, 6.263], [-0.002, 4.563, 6.263], [-5.928, 1.142, 6.263], [-3.953, 4.563, 6.263], [-0.001, 6.842, 7.082], [-1.977, 3.421, 7.082], [3.949, 6.842, 7.082], [1.974, 3.421, 7.082], [-1.975, 1.14, 8.637], [-0.0, 4.561, 8.637], [-5.926, 1.14, 8.637], [-3.951, 4.561, 8.637], [-3.95, 0.0, 9.46], [-1.975, 3.421, 9.46], [0.0, 0.0, 9.46], [1.975, 3.421, 9.46], [-0.001, 2.284, 10.272], [1.965, 5.705, 10.269], [-3.951, 2.281, 10.304], [-1.974, 5.7, 10.272], [-3.955, -0.023, 11.894], [-1.958, 3.434, 11.894], [-7.902, -0.001, 11.84], [-5.947, 3.433, 11.892], [-0.002, 2.252, 12.686], [1.998, 5.717, 12.686], [-3.951, 2.282, 12.683], [-2.004, 5.718, 12.687], [-1.932, 1.114, 13.398], [-0.003, 4.56, 13.774], [-5.973, 1.117, 13.409], [-3.955, 4.614, 13.405], [-7.92, 7.612, 15.71], [-2.614, 7.628, 15.524], [-9.201, 5.308, 15.659], [-5.324, 7.63, 15.521], [-3.967, 5.282, 15.522], [-6.608, 9.885, 15.711], [-6.636, 5.307, 15.653], [-1.331, 9.885, 15.71], [-3.968, 9.929, 15.653], [-1.348, 8.361, 17.726], [-3.97, 8.354, 17.66], [-2.664, 6.092, 17.66], [-6.592, 8.36, 17.726], [-5.273, 6.094, 17.659], [-0.02, 10.661, 17.726], [-7.92, 6.087, 17.802], [-2.653, 10.648, 17.8], [-5.29, 10.646, 17.803], [-7.923, 7.606, 19.895], [-2.656, 7.606, 19.895], [-9.24, 5.325, 19.895], [-5.29, 7.606, 19.895], [-3.973, 5.325, 19.895], [-6.606, 9.886, 19.895], [-6.606, 5.325, 19.895], [-1.339, 9.886, 19.895], [-3.973, 9.886, 19.895], [-1.339, 8.366, 22.023], [-3.973, 8.366, 22.023], [-2.656, 6.085, 22.023], [-6.606, 8.366, 22.023], [-5.29, 6.085, 22.023], [-0.022, 10.646, 22.023], [-7.923, 6.085, 22.023], [-2.656, 10.646, 22.023], [-5.29, 10.646, 22.023]]}, "notes_on_the_results": {"warnings": ["The ceramic's top, from which the height is taken, is at its highest O, and 0.36 Å above the bare face's. Of the atoms in its outer 1 Å, 1 of 4 O has risen by 0.36 Å. The rest have kept their heights within 0.1 Å."]}, "run_times": ["search of a film's placings with PET-MAD (72 atoms): 39 s on 16 vCPUs (AMD EPYC).", "r²SCAN+rVV10 relaxation of a slab, 5 runs (36 to 72 atoms): 25 to 505 s each on 16 vCPUs (AMD EPYC).", "r²SCAN+rVV10 levels of a slab (72 atoms): 67 s on 16 vCPUs (AMD EPYC)."]}